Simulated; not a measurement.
{"material": "amorphous Zr₀.₆Mg₀.₄O₁.₆ on GaN", "family": "amorphous insulators on GaN and silicon carbide", "design": {"channel": "GaN", "host": "Zr", "guest": "Mg", "share": 0.4, "nitrogen": 0}, "what": "one periodic stack of amorphous Zr₀.₆Mg₀.₄O₁.₆ and GaN(0001), with two interfaces", "formula": "Ga120Mg18Zr27H18N120O81", "method": "Quenched from the melt with the learned potential PET-MAD, and partly relaxed in r²SCAN with the channel's inner planes held. The barriers use this stack's line-up, HSE06 edges for the channel, and dielectric-dependent PBE0 edges for the vibrating glass. The channel is two mirrored halves, whose backs are capped with hydrogen and face each other across a gap.", "check_against_measurements": {"summary": "Barriers for holes were compared with 18 photoemission values from three groups, mostly of simple oxides on GaN. A change of insulator within one group's values was 0.63 eV off, against 1.03 eV for predicting no change, but among the metal oxides alone it was hardly better than predicting no change. Barriers for electrons failed the same check (1.6 eV off, no better than no change), and oxynitrides, the interface's own dipole and the other properties are unchecked.", "properties": {"barrier for holes": {"bar": "missed, with an error in a change of 0.63 eV, where 0.5 was allowed and predicting no change gives 1.03", "least_change_taken_as_resolved": "0.65 eV"}}, "failed": {"barrier for electrons": "an error in a change of 1.63 eV, against a bar of 0.50 and 1.60 for predicting no change"}}, "known_limit": "Against 12 measured cases on GaN and SiC, ten of this method's conduction edges were within about 0.8 eV, as often high as low. MgO's was about 3 eV too low, and that of an oxide of Al and Ti 1.5 eV too high. So a change in the barrier for electrons between insulators was no better than predicting none.", "caveats": ["By our own rule, a cell is partly crystallised if its cations' strongest Bragg peak is over half a perfect crystal's. Glassy ones have 0.15 to 0.4 of it, and some lie between.", "The hybrid's gaps of these glasses can miss those of real films by about 2 eV either way. Silica's is 9.9 eV against a measured 8.9 (Afanas'ev and Stesmans, 2000), and MgO's barriers on GaN are 2.3 eV for holes and 0.1 for electrons, against a measured 1.2 and 2.8 (Supardan and colleagues, 2019)."], "against_photoemission": "This very pair wasn't compared. In the check's ZrO₂ on GaN, the insulator's conduction edge over the channel's valence edge is 0.32 eV below one group's measured value, and the barrier for holes is 0.75 eV above one group's measured value. This design may miss by another amount.", "quench_ps": 13.8, "partly_crystallised": false, "strongest_bragg_peak_of_the_cations": 0.334, "barriers_ev": {"electrons": 1.213, "holes": 1.636}, "r2scan_gap_at_one_k_point_ev": 2.421, "largest_force_left_ev_angstrom": 0.033, "structure_from_learned_potential": {"lattice_angstrom": [[9.567, 5.524, 0.0], [-9.567, 5.524, 0.0], [0.0, 0.0, 46.935]], "sites_fractional": [["Ga", 0.0047, 0.5042, 0.596], ["Ga", 0.1706, 0.8355, 0.5978], ["Ga", 0.0018, 0.0034, 0.5971], ["Ga", 0.1707, 0.3373, 0.5969], ["Ga", 0.3369, 0.6693, 0.5948], ["Ga", 0.3326, 0.167, 0.5983], ["Ga", 0.4997, 0.5005, 0.5988], ["Ga", 0.6685, 0.8361, 0.5988], ["Ga", 0.4996, 0.0041, 0.599], ["Ga", 0.6682, 0.3347, 0.5986], ["Ga", 0.8355, 0.6697, 0.5971], ["Ga", 0.8371, 0.1719, 0.5988], ["N", 0.1692, 0.6704, 0.583], ["N", 0.3345, 0.0022, 0.5839], ["N", 0.168, 0.1686, 0.5837], ["N", 0.3364, 0.5012, 0.5831], ["N", 0.5055, 0.8408, 0.5844], ["N", 0.5013, 0.3343, 0.5855], ["N", 0.6677, 0.6684, 0.5846], ["N", 0.8336, 0.0023, 0.5848], ["N", 0.6676, 0.1689, 0.5847], ["N", 0.8344, 0.5017, 0.5844], ["N", 0.0033, 0.8361, 0.5845], ["N", 0.0033, 0.3368, 0.5837], ["Ga", 0.1668, 0.6673, 0.5419], ["Ga", 0.3338, 0.0004, 0.5426], ["Ga", 0.1671, 0.1669, 0.5424], ["Ga", 0.3337, 0.4995, 0.542], ["Ga", 0.5017, 0.8354, 0.5426], ["Ga", 0.5002, 0.3334, 0.5432], ["Ga", 0.6663, 0.6669, 0.5428], ["Ga", 0.833, 0.0003, 0.5429], ["Ga", 0.6667, 0.1668, 0.5431], ["Ga", 0.833, 0.4998, 0.5425], ["Ga", 0.0008, 0.8338, 0.5426], ["Ga", 0.0003, 0.3333, 0.5424], ["N", 0.0, 0.5, 0.5288], ["N", 0.1667, 0.8333, 0.5288], ["N", 0.0, 0.0, 0.5288], ["N", 0.1667, 0.3333, 0.5288], ["N", 0.3333, 0.6667, 0.5288], ["N", 0.3333, 0.1667, 0.5288], ["N", 0.5, 0.5, 0.5288], ["N", 0.6667, 0.8333, 0.5288], ["N", 0.5, 0.0, 0.5288], ["N", 0.6667, 0.3333, 0.5288], ["N", 0.8333, 0.6667, 0.5288], ["N", 0.8333, 0.1667, 0.5288], ["Ga", 0.0, 0.5, 0.4871], ["Ga", 0.1667, 0.8333, 0.4871], ["Ga", 0.0, 0.0, 0.4871], ["Ga", 0.1667, 0.3333, 0.4871], ["Ga", 0.3333, 0.6667, 0.4871], ["Ga", 0.3333, 0.1667, 0.4871], ["Ga", 0.5, 0.5, 0.4871], ["Ga", 0.6667, 0.8333, 0.4871], ["Ga", 0.5, 0.0, 0.4871], ["Ga", 0.6667, 0.3333, 0.4871], ["Ga", 0.8333, 0.6667, 0.4871], ["Ga", 0.8333, 0.1667, 0.4871], ["N", 0.1667, 0.6667, 0.4735], ["N", 0.3333, 1.0, 0.4735], ["N", 0.1667, 0.1667, 0.4735], ["N", 0.3333, 0.5, 0.4735], ["N", 0.5, 0.8333, 0.4735], ["N", 0.5, 0.3333, 0.4735], ["N", 0.6667, 0.6667, 0.4735], ["N", 0.8333, 1.0, 0.4735], ["N", 0.6667, 0.1667, 0.4735], ["N", 0.8333, 0.5, 0.4735], ["N", 0.0, 0.8333, 0.4735], ["N", 1.0, 0.3333, 0.4735], ["Ga", 0.1667, 0.6667, 0.4318], ["Ga", 0.3333, 1.0, 0.4318], ["Ga", 0.1667, 0.1667, 0.4318], ["Ga", 0.3333, 0.5, 0.4318], ["Ga", 0.5, 0.8333, 0.4318], ["Ga", 0.5, 0.3333, 0.4318], ["Ga", 0.6667, 0.6667, 0.4318], ["Ga", 0.8333, 1.0, 0.4318], ["Ga", 0.6667, 0.1667, 0.4318], ["Ga", 0.8333, 0.5, 0.4318], ["Ga", 0.0, 0.8333, 0.4318], ["Ga", 1.0, 0.3333, 0.4318], ["N", 0.0, 0.5, 0.4182], ["N", 0.1667, 0.8333, 0.4182], ["N", 0.0, 0.0, 0.4182], ["N", 0.1667, 0.3333, 0.4182], ["N", 0.3333, 0.6667, 0.4182], ["N", 0.3333, 0.1667, 0.4182], ["N", 0.5, 0.5, 0.4182], ["N", 0.6667, 0.8333, 0.4182], ["N", 0.5, 0.0, 0.4182], ["N", 0.6667, 0.3333, 0.4182], ["N", 0.8333, 0.6667, 0.4182], ["N", 0.8333, 0.1667, 0.4182], ["Ga", 0.0, 0.5, 0.3765], ["Ga", 0.1667, 0.8333, 0.3765], ["Ga", 0.0, 0.0, 0.3765], ["Ga", 0.1667, 0.3333, 0.3765], ["Ga", 0.3333, 0.6667, 0.3765], ["Ga", 0.3333, 0.1667, 0.3765], ["Ga", 0.5, 0.5, 0.3765], ["Ga", 0.6667, 0.8333, 0.3765], ["Ga", 0.5, 0.0, 0.3765], ["Ga", 0.6667, 0.3333, 0.3765], ["Ga", 0.8333, 0.6667, 0.3765], ["Ga", 0.8333, 0.1667, 0.3765], ["N", 0.1667, 0.6667, 0.3628], ["N", 0.3333, 1.0, 0.3628], ["N", 0.1667, 0.1667, 0.3628], ["N", 0.3333, 0.5, 0.3628], ["N", 0.5, 0.8333, 0.3628], ["N", 0.5, 0.3333, 0.3628], ["N", 0.6667, 0.6667, 0.3628], ["N", 0.8333, 1.0, 0.3628], ["N", 0.6667, 0.1667, 0.3628], ["N", 0.8333, 0.5, 0.3628], ["N", 0.0, 0.8333, 0.3628], ["N", 1.0, 0.3333, 0.3628], ["H", 0.3333, 1.0, 0.3411], ["H", 0.1667, 0.1667, 0.3411], ["H", 0.3333, 0.5, 0.3411], ["H", 0.5, 0.8333, 0.3411], ["H", 0.6667, 0.6667, 0.3411], ["H", 0.6667, 0.1667, 0.3411], ["H", 0.8333, 0.5, 0.3411], ["H", 0.0, 0.8333, 0.3411], ["H", 1.0, 0.3333, 0.3411], ["Ga", 0.9991, 0.4953, 0.0005], ["Ga", 0.1663, 0.8292, 0.9995], ["Ga", 0.0006, 0.997, 0.0011], ["Ga", 0.1678, 0.3314, 0.9982], ["Ga", 0.3336, 0.6634, 0.9985], ["Ga", 0.3336, 0.1629, 0.9986], ["Ga", 0.5009, 0.4943, 0.0026], ["Ga", 0.6635, 0.8261, 0.0015], ["Ga", 0.501, 0.9966, 0.0001], ["Ga", 0.6645, 0.3305, 0.9999], ["Ga", 0.8359, 0.6641, 0.9992], ["Ga", 0.8313, 0.161, 0.0015], ["N", 0.1667, 0.6617, 0.0134], ["N", 0.3327, 0.9965, 0.0131], ["N", 0.1673, 0.1662, 0.0128], ["N", 0.3315, 0.4965, 0.0133], ["N", 0.4978, 0.8288, 0.0138], ["N", 0.4972, 0.3258, 0.0145], ["N", 0.6693, 0.6626, 0.0142], ["N", 0.8328, 0.9955, 0.0144], ["N", 0.6668, 0.1645, 0.0137], ["N", 0.833, 0.4958, 0.0136], ["N", 0.0009, 0.8311, 0.0135], ["N", 0.001, 0.329, 0.0129], ["Ga", 0.1672, 0.6662, 0.0549], ["Ga", 0.3331, 0.9998, 0.0548], ["Ga", 0.1675, 0.1674, 0.0548], ["Ga", 0.3325, 0.4997, 0.055], ["Ga", 0.4992, 0.8326, 0.0552], ["Ga", 0.4994, 0.3316, 0.0556], ["Ga", 0.6678, 0.6663, 0.0556], ["Ga", 0.8335, 0.9994, 0.0557], ["Ga", 0.6664, 0.1666, 0.0553], ["Ga", 0.8331, 0.4994, 0.0551], ["Ga", 0.0002, 0.8327, 0.0552], ["Ga", 0.0009, 0.3331, 0.0551], ["N", 0.0, 0.5, 0.069], ["N", 0.1667, 0.8333, 0.069], ["N", 0.0, 0.0, 0.069], ["N", 0.1667, 0.3333, 0.069], ["N", 0.3333, 0.6667, 0.069], ["N", 0.3333, 0.1667, 0.069], ["N", 0.5, 0.5, 0.069], ["N", 0.6667, 0.8333, 0.069], ["N", 0.5, 0.0, 0.069], ["N", 0.6667, 0.3333, 0.069], ["N", 0.8333, 0.6667, 0.069], ["N", 0.8333, 0.1667, 0.069], ["Ga", 0.0, 0.5, 0.1107], ["Ga", 0.1667, 0.8333, 0.1107], ["Ga", 0.0, 0.0, 0.1107], ["Ga", 0.1667, 0.3333, 0.1107], ["Ga", 0.3333, 0.6667, 0.1107], ["Ga", 0.3333, 0.1667, 0.1107], ["Ga", 0.5, 0.5, 0.1107], ["Ga", 0.6667, 0.8333, 0.1107], ["Ga", 0.5, 0.0, 0.1107], ["Ga", 0.6667, 0.3333, 0.1107], ["Ga", 0.8333, 0.6667, 0.1107], ["Ga", 0.8333, 0.1667, 0.1107], ["N", 0.1667, 0.6667, 0.1243], ["N", 0.3333, 1.0, 0.1243], ["N", 0.1667, 0.1667, 0.1243], ["N", 0.3333, 0.5, 0.1243], ["N", 0.5, 0.8333, 0.1243], ["N", 0.5, 0.3333, 0.1243], ["N", 0.6667, 0.6667, 0.1243], ["N", 0.8333, 1.0, 0.1243], ["N", 0.6667, 0.1667, 0.1243], ["N", 0.8333, 0.5, 0.1243], ["N", 0.0, 0.8333, 0.1243], ["N", 1.0, 0.3333, 0.1243], ["Ga", 0.1667, 0.6667, 0.166], ["Ga", 0.3333, 1.0, 0.166], ["Ga", 0.1667, 0.1667, 0.166], ["Ga", 0.3333, 0.5, 0.166], ["Ga", 0.5, 0.8333, 0.166], ["Ga", 0.5, 0.3333, 0.166], ["Ga", 0.6667, 0.6667, 0.166], ["Ga", 0.8333, 1.0, 0.166], ["Ga", 0.6667, 0.1667, 0.166], ["Ga", 0.8333, 0.5, 0.166], ["Ga", 0.0, 0.8333, 0.166], ["Ga", 1.0, 0.3333, 0.166], ["N", 0.0, 0.5, 0.1796], ["N", 0.1667, 0.8333, 0.1796], ["N", 0.0, 0.0, 0.1796], ["N", 0.1667, 0.3333, 0.1796], ["N", 0.3333, 0.6667, 0.1796], ["N", 0.3333, 0.1667, 0.1796], ["N", 0.5, 0.5, 0.1796], ["N", 0.6667, 0.8333, 0.1796], ["N", 0.5, 0.0, 0.1796], ["N", 0.6667, 0.3333, 0.1796], ["N", 0.8333, 0.6667, 0.1796], ["N", 0.8333, 0.1667, 0.1796], ["Ga", 0.0, 0.5, 0.2213], ["Ga", 0.1667, 0.8333, 0.2213], ["Ga", 0.0, 0.0, 0.2213], ["Ga", 0.1667, 0.3333, 0.2213], ["Ga", 0.3333, 0.6667, 0.2213], ["Ga", 0.3333, 0.1667, 0.2213], ["Ga", 0.5, 0.5, 0.2213], ["Ga", 0.6667, 0.8333, 0.2213], ["Ga", 0.5, 0.0, 0.2213], ["Ga", 0.6667, 0.3333, 0.2213], ["Ga", 0.8333, 0.6667, 0.2213], ["Ga", 0.8333, 0.1667, 0.2213], ["N", 0.1667, 0.6667, 0.235], ["N", 0.3333, 1.0, 0.235], ["N", 0.1667, 0.1667, 0.235], ["N", 0.3333, 0.5, 0.235], ["N", 0.5, 0.8333, 0.235], ["N", 0.5, 0.3333, 0.235], ["N", 0.6667, 0.6667, 0.235], ["N", 0.8333, 1.0, 0.235], ["N", 0.6667, 0.1667, 0.235], ["N", 0.8333, 0.5, 0.235], ["N", 0.0, 0.8333, 0.235], ["N", 1.0, 0.3333, 0.235], ["H", 0.3333, 1.0, 0.2567], ["H", 0.1667, 0.1667, 0.2567], ["H", 0.3333, 0.5, 0.2567], ["H", 0.5, 0.8333, 0.2567], ["H", 0.6667, 0.6667, 0.2567], ["H", 0.6667, 0.1667, 0.2567], ["H", 0.8333, 0.5, 0.2567], ["H", 0.0, 0.8333, 0.2567], ["H", 1.0, 0.3333, 0.2567], ["O", 0.8384, 0.558, 0.9097], ["Zr", 0.7628, 0.7336, 0.7229], ["O", 0.0736, 0.3441, 0.7516], ["O", 0.1731, 0.4624, 0.8491], ["O", 0.995, 0.4786, 0.96], ["Zr", 0.5868, 0.6996, 0.8832], ["O", 0.0133, 0.0686, 0.7892], ["Mg", 0.3349, 0.8451, 0.9391], ["O", 0.871, 0.6908, 0.8025], ["O", 0.7635, 0.7445, 0.8569], ["Mg", 0.6744, 0.1667, 0.6551], ["O", 0.8933, 0.5661, 0.8496], ["O", 0.16, 0.8009, 0.9609], ["O", 0.4891, 0.5096, 0.6378], ["Mg", 0.9115, 0.2641, 0.712], ["Mg", 0.0844, 0.9219, 0.7124], ["Zr", 0.4307, 0.303, 0.875], ["O", 0.8352, 0.1505, 0.9614], ["O", 0.0624, 0.8859, 0.8509], ["Mg", 0.458, 0.5174, 0.7258], ["O", 0.7655, 0.2427, 0.9152], ["O", 0.2952, 0.3017, 0.8428], ["Zr", 0.215, 0.5531, 0.7728], ["Zr", 0.3768, 0.5134, 0.9378], ["O", 0.7391, 0.8453, 0.757], ["O", 0.1633, 0.3273, 0.6361], ["Mg", 0.6707, 0.506, 0.9392], ["Zr", 0.3379, 0.7784, 0.717], ["Zr", 0.2131, 0.6118, 0.8789], ["O", 0.6328, 0.3517, 0.8507], ["Zr", 0.492, 0.6621, 0.658], ["O", 0.1725, 0.3375, 0.9559], ["Zr", 0.186, 0.0909, 0.8292], ["O", 0.0279, 0.4631, 0.9014], ["Mg", 0.1939, 0.6691, 0.6562], ["O", 0.346, 0.6736, 0.6333], ["O", 0.9757, 0.4618, 0.6876], ["O", 0.6888, 0.347, 0.6391], ["O", 0.237, 0.3988, 0.7942], ["O", 0.9936, 0.0015, 0.6369], ["O", 0.1593, 0.7831, 0.6951], ["O", 0.9389, 0.7404, 0.743], ["O", 0.5014, 0.9042, 0.745], ["O", 0.5828, 0.3223, 0.9042], ["O", 0.6964, 0.3801, 0.7945], ["O", 0.8265, 0.271, 0.8562], ["Zr", 0.9903, 0.6015, 0.7181], ["Zr", 0.5626, 0.1628, 0.9329], ["Mg", 0.9952, 0.2731, 0.8396], ["O", 0.4979, 0.1736, 0.7552], ["Zr", 0.843, 0.5126, 0.658], ["O", 0.8234, 0.593, 0.6951], ["Zr", 0.0568, 0.7155, 0.8238], ["O", 0.3051, 0.1463, 0.6373], ["Mg", 0.3033, 0.0381, 0.7704], ["O", 0.312, 0.1504, 0.9593], ["O", 0.3155, 0.1973, 0.7927], ["O", 0.8427, 0.1956, 0.637], ["O", 0.3242, 0.102, 0.8593], ["O", 0.0155, 0.1013, 0.8498], ["O", 0.5017, 0.4881, 0.9639], ["O", 0.4496, 0.7008, 0.8524], ["Mg", 0.8299, 0.0456, 0.7756], ["Zr", 0.8241, 0.9778, 0.9411], ["O", 0.546, 0.029, 0.8207], ["O", 0.5844, 0.6547, 0.6977], ["Zr", 0.5108, 0.3578, 0.7734], ["O", 0.7598, 0.8889, 0.9006], ["O", 0.4944, 0.0324, 0.6384], ["O", 0.2337, 0.7646, 0.8495], ["O", 0.6425, 0.3266, 0.9611], ["Mg", 0.8444, 0.8364, 0.6556], ["O", 0.149, 0.0326, 0.7475], ["Zr", 0.6917, 0.222, 0.823], ["O", 0.4302, 0.9836, 0.6985], ["Zr", 0.9638, 0.3112, 0.9323], ["O", 0.8961, 0.8758, 0.6962], ["O", 0.0161, 0.5202, 0.6361], ["O", 0.8551, 0.2107, 0.8037], ["Zr", 0.7143, 0.5634, 0.833], ["O", 0.4038, 0.0128, 0.9107], ["O", 0.174, 0.7415, 0.9068], ["Mg", 0.0109, 0.3451, 0.6553], ["O", 0.7859, 0.1513, 0.7467], ["O", 0.667, 0.8176, 0.6392], ["O", 0.5019, 0.999, 0.9609], ["O", 0.7165, 0.2014, 0.6954], ["O", 0.3885, 0.686, 0.798], ["O", 0.8511, 0.6503, 0.9604], ["Zr", 0.9396, 0.9352, 0.8747], ["O", 0.5249, 0.5131, 0.86], ["Mg", 0.2354, 0.9269, 0.8846], ["Zr", 0.5943, 0.102, 0.7288], ["O", 0.3591, 0.3401, 0.7443], ["O", 0.2085, 0.065, 0.6862], ["O", 0.3708, 0.6293, 0.903], ["O", 0.0938, 0.9818, 0.9044], ["Zr", 0.3664, 0.5041, 0.829], ["O", 0.6367, 0.5323, 0.7481], ["O", 0.3156, 0.3166, 0.9086], ["O", 0.1716, 0.6712, 0.7433], ["Zr", 0.1312, 0.1599, 0.6609], ["O", 0.8811, 0.4569, 0.7464], ["O", 0.0761, 0.5787, 0.7978], ["O", 0.3814, 0.6253, 0.7427], ["O", 0.033, 0.2269, 0.6865], ["O", 0.6767, 0.8333, 0.9627], ["O", 0.8466, 0.6729, 0.6371], ["Zr", 0.0069, 0.6419, 0.9364], ["O", 0.5376, 0.504, 0.8052], ["O", 0.1652, 0.9091, 0.7999], ["O", 0.3342, 0.6631, 0.6853], ["O", 0.1946, 0.8334, 0.6373], ["O", 0.3421, 0.6581, 0.9588], ["O", 0.572, 0.5862, 0.9158], ["Mg", 0.8165, 0.5602, 0.7697], ["Zr", 0.7867, 0.3937, 0.8839], ["Mg", 0.8977, 0.3268, 0.7701], ["O", 0.9985, 0.0061, 0.9608], ["Mg", 0.4176, 0.83, 0.8284], ["O", 0.9889, 0.1567, 0.9158], ["Zr", 0.1699, 0.2272, 0.7642], ["Mg", 0.9977, 0.8849, 0.7755], ["Zr", 0.1712, 0.1475, 0.9329], ["Zr", 0.3176, 0.9956, 0.6623], ["Mg", 0.5342, 0.7688, 0.7661]]}, "structure_after_r2scan": {"lattice_angstrom": [[9.567, 5.524, 0.0], [-9.567, 5.524, 0.0], [0.0, 0.0, 46.935]], "sites_fractional": [["Ga", 0.0034, 0.5044, 0.5961], ["Ga", 0.17, 0.8359, 0.5979], ["Ga", 0.0009, 0.0036, 0.5972], ["Ga", 0.1699, 0.3375, 0.597], ["Ga", 0.3354, 0.669, 0.595], ["Ga", 0.3315, 0.1674, 0.5984], ["Ga", 0.4991, 0.5013, 0.599], ["Ga", 0.6675, 0.8365, 0.5986], ["Ga", 0.4986, 0.0049, 0.5992], ["Ga", 0.6675, 0.3353, 0.5988], ["Ga", 0.8348, 0.67, 0.597], ["Ga", 0.8359, 0.172, 0.5989], ["N", 0.1684, 0.6707, 0.5831], ["N", 0.3336, 0.0027, 0.584], ["N", 0.167, 0.1688, 0.5838], ["N", 0.3358, 0.5013, 0.5831], ["N", 0.5041, 0.8408, 0.5846], ["N", 0.5005, 0.3349, 0.5856], ["N", 0.6671, 0.669, 0.5846], ["N", 0.833, 0.0028, 0.5848], ["N", 0.6668, 0.1695, 0.5848], ["N", 0.8335, 0.502, 0.5843], ["N", 0.0029, 0.8366, 0.5846], ["N", 0.0024, 0.3372, 0.5838], ["Ga", 0.1667, 0.6674, 0.5419], ["Ga", 0.3337, 0.0004, 0.5427], ["Ga", 0.167, 0.167, 0.5425], ["Ga", 0.3337, 0.4995, 0.5421], ["Ga", 0.5015, 0.8356, 0.5428], ["Ga", 0.5, 0.3335, 0.5433], ["Ga", 0.6662, 0.6669, 0.5429], ["Ga", 0.8329, 0.0005, 0.5429], ["Ga", 0.6665, 0.1669, 0.5431], ["Ga", 0.8329, 0.4998, 0.5425], ["Ga", 0.0009, 0.8339, 0.5427], ["Ga", 0.0002, 0.3334, 0.5425], ["N", 0.0, 0.5, 0.5288], ["N", 0.1667, 0.8333, 0.5288], ["N", 0.0, 0.0, 0.5288], ["N", 0.1667, 0.3333, 0.5288], ["N", 0.3333, 0.6667, 0.5288], ["N", 0.3333, 0.1667, 0.5288], ["N", 0.5, 0.5, 0.5288], ["N", 0.6667, 0.8333, 0.5288], ["N", 0.5, 0.0, 0.5288], ["N", 0.6667, 0.3333, 0.5288], ["N", 0.8333, 0.6667, 0.5288], ["N", 0.8333, 0.1667, 0.5288], ["Ga", 0.0, 0.5, 0.4871], ["Ga", 0.1667, 0.8333, 0.4871], ["Ga", 0.0, 0.0, 0.4871], ["Ga", 0.1667, 0.3333, 0.4871], ["Ga", 0.3333, 0.6667, 0.4871], ["Ga", 0.3333, 0.1667, 0.4871], ["Ga", 0.5, 0.5, 0.4871], ["Ga", 0.6667, 0.8333, 0.4871], ["Ga", 0.5, 0.0, 0.4871], ["Ga", 0.6667, 0.3333, 0.4871], ["Ga", 0.8333, 0.6667, 0.4871], ["Ga", 0.8333, 0.1667, 0.4871], ["N", 0.1667, 0.6667, 0.4735], ["N", 0.3333, 1.0, 0.4735], ["N", 0.1667, 0.1667, 0.4735], ["N", 0.3333, 0.5, 0.4735], ["N", 0.5, 0.8333, 0.4735], ["N", 0.5, 0.3333, 0.4735], ["N", 0.6667, 0.6667, 0.4735], ["N", 0.8333, 1.0, 0.4735], ["N", 0.6667, 0.1667, 0.4735], ["N", 0.8333, 0.5, 0.4735], ["N", 0.0, 0.8333, 0.4735], ["N", 1.0, 0.3333, 0.4735], ["Ga", 0.1667, 0.6667, 0.4318], ["Ga", 0.3333, 1.0, 0.4318], ["Ga", 0.1667, 0.1667, 0.4318], ["Ga", 0.3333, 0.5, 0.4318], ["Ga", 0.5, 0.8333, 0.4318], ["Ga", 0.5, 0.3333, 0.4318], ["Ga", 0.6667, 0.6667, 0.4318], ["Ga", 0.8333, 1.0, 0.4318], ["Ga", 0.6667, 0.1667, 0.4318], ["Ga", 0.8333, 0.5, 0.4318], ["Ga", 0.0, 0.8333, 0.4318], ["Ga", 1.0, 0.3333, 0.4318], ["N", 0.0, 0.5, 0.4182], ["N", 0.1667, 0.8333, 0.4182], ["N", 0.0, 0.0, 0.4182], ["N", 0.1667, 0.3333, 0.4182], ["N", 0.3333, 0.6667, 0.4182], ["N", 0.3333, 0.1667, 0.4182], ["N", 0.5, 0.5, 0.4182], ["N", 0.6667, 0.8333, 0.4182], ["N", 0.5, 0.0, 0.4182], ["N", 0.6667, 0.3333, 0.4182], ["N", 0.8333, 0.6667, 0.4182], ["N", 0.8333, 0.1667, 0.4182], ["Ga", 0.0, 0.5, 0.3765], ["Ga", 0.1667, 0.8333, 0.3765], ["Ga", 0.0, 0.0, 0.3765], ["Ga", 0.1667, 0.3333, 0.3765], ["Ga", 0.3333, 0.6667, 0.3765], ["Ga", 0.3333, 0.1667, 0.3765], ["Ga", 0.5, 0.5, 0.3765], ["Ga", 0.6667, 0.8333, 0.3765], ["Ga", 0.5, 0.0, 0.3765], ["Ga", 0.6667, 0.3333, 0.3765], ["Ga", 0.8333, 0.6667, 0.3765], ["Ga", 0.8333, 0.1667, 0.3765], ["N", 0.1667, 0.6667, 0.3628], ["N", 0.3333, 1.0, 0.3628], ["N", 0.1667, 0.1667, 0.3628], ["N", 0.3333, 0.5, 0.3628], ["N", 0.5, 0.8333, 0.3628], ["N", 0.5, 0.3333, 0.3628], ["N", 0.6667, 0.6667, 0.3628], ["N", 0.8333, 1.0, 0.3628], ["N", 0.6667, 0.1667, 0.3628], ["N", 0.8333, 0.5, 0.3628], ["N", 0.0, 0.8333, 0.3628], ["N", 1.0, 0.3333, 0.3628], ["H", 0.3333, 1.0, 0.3411], ["H", 0.1667, 0.1667, 0.3411], ["H", 0.3333, 0.5, 0.3411], ["H", 0.5, 0.8333, 0.3411], ["H", 0.6667, 0.6667, 0.3411], ["H", 0.6667, 0.1667, 0.3411], ["H", 0.8333, 0.5, 0.3411], ["H", 0.0, 0.8333, 0.3411], ["H", 1.0, 0.3333, 0.3411], ["Ga", 0.998, 0.4958, 0.0004], ["Ga", 0.165, 0.8293, 0.9997], ["Ga", 0.9995, 0.9977, 0.0009], ["Ga", 0.1669, 0.3321, 0.9981], ["Ga", 0.3325, 0.6637, 0.9988], ["Ga", 0.3322, 0.1632, 0.9984], ["Ga", 0.4995, 0.495, 0.0024], ["Ga", 0.6628, 0.827, 0.0015], ["Ga", 0.4999, 0.9974, 0.9998], ["Ga", 0.6633, 0.3315, 0.9999], ["Ga", 0.835, 0.6646, 0.9993], ["Ga", 0.8303, 0.1621, 0.0013], ["N", 0.1655, 0.6619, 0.0134], ["N", 0.3316, 0.997, 0.013], ["N", 0.1665, 0.1667, 0.0127], ["N", 0.3306, 0.4967, 0.0134], ["N", 0.4972, 0.83, 0.0137], ["N", 0.4959, 0.3265, 0.0144], ["N", 0.6683, 0.6631, 0.0141], ["N", 0.832, 0.9966, 0.0143], ["N", 0.6658, 0.1652, 0.0136], ["N", 0.8322, 0.4963, 0.0137], ["N", 0.0001, 0.832, 0.0135], ["N", 0.0003, 0.3297, 0.0129], ["Ga", 0.1669, 0.6662, 0.055], ["Ga", 0.333, 0.9999, 0.0547], ["Ga", 0.1674, 0.1675, 0.0547], ["Ga", 0.3323, 0.4996, 0.055], ["Ga", 0.4991, 0.8329, 0.0552], ["Ga", 0.4992, 0.3317, 0.0555], ["Ga", 0.6676, 0.6664, 0.0555], ["Ga", 0.8334, 0.9996, 0.0556], ["Ga", 0.6662, 0.1666, 0.0552], ["Ga", 0.833, 0.4995, 0.0551], ["Ga", 0.0, 0.8329, 0.0551], ["Ga", 0.0008, 0.3332, 0.055], ["N", 0.0, 0.5, 0.069], ["N", 0.1667, 0.8333, 0.069], ["N", 0.0, 0.0, 0.069], ["N", 0.1667, 0.3333, 0.069], ["N", 0.3333, 0.6667, 0.069], ["N", 0.3333, 0.1667, 0.069], ["N", 0.5, 0.5, 0.069], ["N", 0.6667, 0.8333, 0.069], ["N", 0.5, 0.0, 0.069], ["N", 0.6667, 0.3333, 0.069], ["N", 0.8333, 0.6667, 0.069], ["N", 0.8333, 0.1667, 0.069], ["Ga", 0.0, 0.5, 0.1107], ["Ga", 0.1667, 0.8333, 0.1107], ["Ga", 0.0, 0.0, 0.1107], ["Ga", 0.1667, 0.3333, 0.1107], ["Ga", 0.3333, 0.6667, 0.1107], ["Ga", 0.3333, 0.1667, 0.1107], ["Ga", 0.5, 0.5, 0.1107], ["Ga", 0.6667, 0.8333, 0.1107], ["Ga", 0.5, 0.0, 0.1107], ["Ga", 0.6667, 0.3333, 0.1107], ["Ga", 0.8333, 0.6667, 0.1107], ["Ga", 0.8333, 0.1667, 0.1107], ["N", 0.1667, 0.6667, 0.1243], ["N", 0.3333, 1.0, 0.1243], ["N", 0.1667, 0.1667, 0.1243], ["N", 0.3333, 0.5, 0.1243], ["N", 0.5, 0.8333, 0.1243], ["N", 0.5, 0.3333, 0.1243], ["N", 0.6667, 0.6667, 0.1243], ["N", 0.8333, 1.0, 0.1243], ["N", 0.6667, 0.1667, 0.1243], ["N", 0.8333, 0.5, 0.1243], ["N", 0.0, 0.8333, 0.1243], ["N", 1.0, 0.3333, 0.1243], ["Ga", 0.1667, 0.6667, 0.166], ["Ga", 0.3333, 1.0, 0.166], ["Ga", 0.1667, 0.1667, 0.166], ["Ga", 0.3333, 0.5, 0.166], ["Ga", 0.5, 0.8333, 0.166], ["Ga", 0.5, 0.3333, 0.166], ["Ga", 0.6667, 0.6667, 0.166], ["Ga", 0.8333, 1.0, 0.166], ["Ga", 0.6667, 0.1667, 0.166], ["Ga", 0.8333, 0.5, 0.166], ["Ga", 0.0, 0.8333, 0.166], ["Ga", 1.0, 0.3333, 0.166], ["N", 0.0, 0.5, 0.1796], ["N", 0.1667, 0.8333, 0.1796], ["N", 0.0, 0.0, 0.1796], ["N", 0.1667, 0.3333, 0.1796], ["N", 0.3333, 0.6667, 0.1796], ["N", 0.3333, 0.1667, 0.1796], ["N", 0.5, 0.5, 0.1796], ["N", 0.6667, 0.8333, 0.1796], ["N", 0.5, 0.0, 0.1796], ["N", 0.6667, 0.3333, 0.1796], ["N", 0.8333, 0.6667, 0.1796], ["N", 0.8333, 0.1667, 0.1796], ["Ga", 0.0, 0.5, 0.2213], ["Ga", 0.1667, 0.8333, 0.2213], ["Ga", 0.0, 0.0, 0.2213], ["Ga", 0.1667, 0.3333, 0.2213], ["Ga", 0.3333, 0.6667, 0.2213], ["Ga", 0.3333, 0.1667, 0.2213], ["Ga", 0.5, 0.5, 0.2213], ["Ga", 0.6667, 0.8333, 0.2213], ["Ga", 0.5, 0.0, 0.2213], ["Ga", 0.6667, 0.3333, 0.2213], ["Ga", 0.8333, 0.6667, 0.2213], ["Ga", 0.8333, 0.1667, 0.2213], ["N", 0.1667, 0.6667, 0.235], ["N", 0.3333, 1.0, 0.235], ["N", 0.1667, 0.1667, 0.235], ["N", 0.3333, 0.5, 0.235], ["N", 0.5, 0.8333, 0.235], ["N", 0.5, 0.3333, 0.235], ["N", 0.6667, 0.6667, 0.235], ["N", 0.8333, 1.0, 0.235], ["N", 0.6667, 0.1667, 0.235], ["N", 0.8333, 0.5, 0.235], ["N", 0.0, 0.8333, 0.235], ["N", 1.0, 0.3333, 0.235], ["H", 0.3333, 1.0, 0.2567], ["H", 0.1667, 0.1667, 0.2567], ["H", 0.3333, 0.5, 0.2567], ["H", 0.5, 0.8333, 0.2567], ["H", 0.6667, 0.6667, 0.2567], ["H", 0.6667, 0.1667, 0.2567], ["H", 0.8333, 0.5, 0.2567], ["H", 0.0, 0.8333, 0.2567], ["H", 1.0, 0.3333, 0.2567], ["O", 0.8357, 0.5639, 0.9095], ["Zr", 0.7604, 0.7406, 0.723], ["O", 0.0713, 0.3531, 0.7515], ["O", 0.1683, 0.4673, 0.8492], ["O", 0.991, 0.479, 0.96], ["Zr", 0.5808, 0.7039, 0.8833], ["O", 0.011, 0.079, 0.7895], ["Mg", 0.3298, 0.8516, 0.9386], ["O", 0.8658, 0.6976, 0.8024], ["O", 0.7574, 0.7506, 0.8565], ["Mg", 0.6717, 0.1677, 0.6555], ["O", 0.8876, 0.572, 0.8493], ["O", 0.1564, 0.8003, 0.961], ["O", 0.4894, 0.5129, 0.638], ["Mg", 0.9148, 0.2751, 0.7126], ["Mg", 0.0816, 0.9294, 0.7127], ["Zr", 0.4268, 0.3073, 0.8745], ["O", 0.8325, 0.1525, 0.9613], ["O", 0.0567, 0.8922, 0.8506], ["Mg", 0.4559, 0.5258, 0.7261], ["O", 0.7616, 0.2474, 0.9152], ["O", 0.2913, 0.3073, 0.8427], ["Zr", 0.2129, 0.562, 0.7727], ["Zr", 0.3731, 0.5144, 0.9377], ["O", 0.7381, 0.853, 0.7574], ["O", 0.1595, 0.3269, 0.6361], ["Mg", 0.6671, 0.5092, 0.9391], ["Zr", 0.339, 0.787, 0.7171], ["Zr", 0.2099, 0.6177, 0.8788], ["O", 0.6274, 0.3568, 0.8506], ["Zr", 0.4904, 0.6652, 0.6579], ["O", 0.1704, 0.3369, 0.9561], ["Zr", 0.1801, 0.0967, 0.829], ["O", 0.0234, 0.4688, 0.9018], ["Mg", 0.1908, 0.6695, 0.6567], ["O", 0.341, 0.6706, 0.6335], ["O", 0.9808, 0.472, 0.688], ["O", 0.6877, 0.349, 0.6391], ["O", 0.2347, 0.4076, 0.794], ["O", 0.9904, 0.0011, 0.637], ["O", 0.1607, 0.7921, 0.6952], ["O", 0.9373, 0.7484, 0.743], ["O", 0.5011, 0.9137, 0.7452], ["O", 0.5785, 0.3266, 0.9043], ["O", 0.6932, 0.3867, 0.7944], ["O", 0.8219, 0.2777, 0.8564], ["Zr", 0.9909, 0.6111, 0.7182], ["Zr", 0.5579, 0.1669, 0.9328], ["Mg", 0.9903, 0.2788, 0.8399], ["O", 0.4943, 0.1805, 0.7551], ["Zr", 0.8407, 0.5143, 0.6582], ["O", 0.824, 0.5997, 0.695], ["Zr", 0.0507, 0.7221, 0.8238], ["O", 0.3011, 0.1462, 0.6373], ["Mg", 0.2978, 0.0452, 0.77], ["O", 0.3108, 0.1513, 0.959], ["O", 0.3121, 0.2045, 0.7925], ["O", 0.8396, 0.1965, 0.6371], ["O", 0.3186, 0.1071, 0.8591], ["O", 0.0112, 0.1078, 0.8496], ["O", 0.4987, 0.489, 0.9637], ["O", 0.4415, 0.7057, 0.8529], ["Mg", 0.8272, 0.0543, 0.7761], ["Zr", 0.8208, 0.9798, 0.941], ["O", 0.5435, 0.035, 0.8209], ["O", 0.5833, 0.661, 0.6978], ["Zr", 0.5075, 0.3642, 0.7733], ["O", 0.755, 0.8919, 0.9006], ["O", 0.4917, 0.0335, 0.6384], ["O", 0.2271, 0.7704, 0.8496], ["O", 0.6404, 0.3292, 0.9611], ["Mg", 0.8416, 0.836, 0.6557], ["O", 0.1439, 0.0417, 0.7474], ["Zr", 0.6875, 0.2288, 0.823], ["O", 0.4325, 0.992, 0.6983], ["Zr", 0.959, 0.3132, 0.9319], ["O", 0.8933, 0.8811, 0.6961], ["O", 0.0121, 0.5203, 0.636], ["O", 0.8512, 0.2185, 0.804], ["Zr", 0.7094, 0.5699, 0.8328], ["O", 0.3992, 0.0173, 0.9103], ["O", 0.171, 0.7464, 0.9068], ["Mg", 0.0075, 0.3459, 0.6553], ["O", 0.7845, 0.1589, 0.747], ["O", 0.6648, 0.8192, 0.639], ["O", 0.498, 0.0019, 0.9606], ["O", 0.7183, 0.212, 0.6955], ["O", 0.3853, 0.6935, 0.7983], ["O", 0.849, 0.6507, 0.9605], ["Zr", 0.9342, 0.9409, 0.8745], ["O", 0.5202, 0.519, 0.8599], ["Mg", 0.2296, 0.931, 0.8842], ["Zr", 0.5945, 0.1121, 0.7288], ["O", 0.3562, 0.3475, 0.7443], ["O", 0.2078, 0.0702, 0.6864], ["O", 0.3645, 0.6311, 0.9033], ["O", 0.0881, 0.9849, 0.9042], ["Zr", 0.3618, 0.5101, 0.8291], ["O", 0.6345, 0.54, 0.7482], ["O", 0.3117, 0.317, 0.9085], ["O", 0.1722, 0.6821, 0.7435], ["Zr", 0.1266, 0.1604, 0.661], ["O", 0.881, 0.4656, 0.7463], ["O", 0.0733, 0.5868, 0.7977], ["O", 0.3808, 0.6346, 0.7429], ["O", 0.0312, 0.2308, 0.6867], ["O", 0.6754, 0.8352, 0.9627], ["O", 0.8446, 0.6731, 0.6369], ["Zr", 0.0038, 0.6426, 0.9363], ["O", 0.5332, 0.5099, 0.8052], ["O", 0.1593, 0.9167, 0.7997], ["O", 0.3362, 0.6719, 0.6855], ["O", 0.1926, 0.834, 0.6374], ["O", 0.3393, 0.6558, 0.9594], ["O", 0.5675, 0.5899, 0.9157], ["Mg", 0.8138, 0.567, 0.7696], ["Zr", 0.7816, 0.3992, 0.884], ["Mg", 0.8954, 0.3351, 0.7703], ["O", 0.996, 0.0088, 0.9609], ["Mg", 0.4119, 0.8363, 0.8286], ["O", 0.9849, 0.1591, 0.9157], ["Zr", 0.1673, 0.2362, 0.7642], ["Mg", 0.9916, 0.8928, 0.7755], ["Zr", 0.1685, 0.1497, 0.933], ["Zr", 0.3144, 0.9973, 0.6624], ["Mg", 0.5326, 0.7779, 0.7666]]}, "definitions": "The barrier for holes is the channel's valence edge less the insulator's, and that for electrons is the insulator's conduction edge less the channel's. By our own rule, the glass's valence edge passes over one filled level for every 20 anions, which in oxides usually puts it 0.2 to 0.7 eV under the highest, and with nitrogen can put it further. Its conduction edge passes over up to as many empty levels that are spread over fewer than ten atoms.", "run_times": ["r²SCAN and HSE06 on the channel's crystal (4 atoms): 11 s on 16 vCPUs (Intel Xeon).", "melt, quench and vibrations of the glass with PET-MAD, 6 runs (104 atoms): 2,075 to 2,590 s each on 4 vCPUs (AMD EPYC).", "r²SCAN relaxation of the glass in the DFT code, 6 runs (104 atoms): 105 to 315 s each on 16 vCPUs (AMD EPYC, Intel Xeon).", "levels of the glass in the DFT code, once with HSE06 and twice with dielectric-dependent PBE0, 6 runs (104 atoms): 206 to 474 s each on 16 vCPUs (AMD EPYC, Intel Xeon).", "melt and quench of the insulator on the channel with PET-MAD, 10 runs (294 atoms): 621 to 2,118 s each on 16 vCPUs (AMD EPYC, Intel Xeon).", "r²SCAN relaxation of the stack in the DFT code, 10 runs (384 atoms): 362 to 664 s each on 16 vCPUs (AMD EPYC, Intel Xeon)."]}